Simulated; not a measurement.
{"formula": "Mg5RhIr2", "space_group": "Pbam", "property": "orbital make-up of the electronic states", "method": {"name": "r²SCAN, with Löwdin's projections of the states", "program": "our DFT code", "known_error": "In our tests on 61 crystals, our DFT code and VASP agreed within 0.05 eV on a centre and 1 point on a share nine times in ten, but another choice of orbitals often changes a share by 10 to 60% of itself, and typically moves a centre by 0.1 eV, or by 0.3 for an early metal's d and 0.7 for a metal's p."}, "notes": ["Our DFT code projects the states on free atoms' orbitals, made orthogonal by Löwdin's method, and our own script averages over energy, so counts and shares are approximate.", "A shell's centre is the mean energy of the middle 80% of its filled states, over all its element's atoms, and its marks are the means around their 10% and 90% points. Its count includes its share of the bonds, so a formally empty shell has one too.", "Energies are from the Fermi level, and states are counted down to −12 eV. A shell may have gaps between its marks, so its centre is a mean and needn't be a level. Weight in a distant band can pull a mark far out, and the centre too.", "Densities of states are of both spins, and are converged to about 5%, except beside narrow peaks and in dips. Those at the Fermi level are averaged over about 0.1 eV, so beside a steep edge they take in its tail.", "These states are calculated without spin–orbit coupling, which would split Ir 5d."], "caution": "Some of these results are doubtful; see the notes after them.", "values": {"filled_shells": {"Rh 4d": {"electrons_per_atom": 9.0, "centre_eV": -2.17, "lower_mark_eV": -3.6, "upper_mark_eV": -1.1}, "Ir 5d": {"electrons_per_atom": 8.7, "centre_eV": -2.3, "lower_mark_eV": -3.7, "upper_mark_eV": -1.1}}, "states_at_the_fermi_level_per_eV_per_atom": 0.23, "mean_states_per_eV_per_atom_in_ranges_from_the_fermi_level": {"−1.5 to 0 eV": 0.61, "−0.3 to 0 eV": 0.17, "0 to 0.3 eV": 0.4, "0 to 1.5 eV": 0.35}, "shares_at_the_fermi_level_percent": {"Ir 5d": 37, "Rh 4d": 11, "the rest": 51}, "states_at_the_fermi_level_per_eV_per_atom_of_its_element": {"Rh 4d": 0.21, "Ir 5d": 0.34}}, "structure": {"cell": {"a": 5.454, "b": 10.606, "c": 4.369}, "sites": [["Mg", "2a", 0, 0, 0], ["Mg", "4g", 0.1186, 0.2644, 0], ["Mg", "4h", 0.1662, 0.6076, 0.5], ["Rh", "2c", 0, 0.5, 0], ["Ir", "4h", 0.1614, 0.8652, 0.5]], "relaxed_in": "r²SCAN", "starting_structure": "a calculated one from the Alexandria database"}, "ground_state": {"method": "r²SCAN", "program": "our DFT code", "energy_above_hull_meV_per_atom": 53, "magnetic_order": "none"}, "notes_on_the_results": {"notes": ["Within 1.5 eV of the Fermi level the density of states, per eV and atom and averaged over about 0.1 eV, is highest (2.00) at the lower end of that range. Within 1.5 eV of the Fermi level it is lowest (0.16) at −0.20 eV.", "The rest of the states lies in shells that aren't named, such as most elements' outer s, or in no orbital, as between the atoms. At the Fermi level it is so large that the named shells are a poor description. Most metals' empty p shells aren't projected on, so their neighbours' counts and shares take in part of that weight."]}, "run_times": {"this_property": ["Our DFT code, r²SCAN single point with density of states (16 atoms, 224 k-points, 1,260-point k-mesh for the density of states): 80 s on 16 vCPUs (Intel Xeon)."]}}